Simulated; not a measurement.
{"formula": "Y6RhPt5", "space_group": "Immm", "property": "optical response and colour of a metal", "method": {"name": "r²SCAN", "program": "dft", "known_error": "In our tests on 21 metals, its reflectance near 633 nm missed the measured one by 4 percentage points in the median, but by 19 to 28 in copper, TiN and AuAl₂, and in an earlier test by 38 in VN."}, "notes": ["The spectrum is that of independent particles, without local fields or spin–orbit coupling. The free electrons' damping isn't calculated, but taken as 0.1 eV. The transitions between bands are smeared by 0.1 eV, and their lifetimes, which would smooth peaks and dips, are left out.", "A reflectance is a flat surface's at normal incidence, and the colour is that of its mirror reflection in daylight. They and ε are means over polarisations. The film is free-standing and has that mean ε, and the sunlight is AM1.5G. The sphere is far smaller than the wavelength, and a value for a range is a mean over photon energy.", "The lowest plasmon is taken as the first energy at which ε₁ rises through zero with an ε₂ under 2, or under 5 if that zero is sharp. The strongest peak of energy loss can lie far higher. Over 8 eV ε₁ often grazes zero, so the plasmon can be many eV wide, and another zero could have counted. Its energy hasn't been tested against measurement."], "values": {"unscreened_plasma_energy_of_free_electrons_eV": 5.91, "least_unscreened_plasma_energy_over_polarisations_eV": 5.59, "polarisation_of_plasmon_and_onset": "along b", "lowest_plasmon_eV": 10.93, "interband_onset_eV": null, "reflectance_percent": {"450 nm": 37, "550 nm": 48, "633 nm": 58, "650 nm": 59}, "permittivity_at_633_nm": {"ε1": -6.0, "ε2": 9.8}, "interband_ε2": {"0.5 eV": 18, "0.75 eV": 7.7, "1 eV": 6.3, "1.25 eV": 11, "1.5 eV": 13, "2 eV": 9.0, "3 eV": 5.1, "5 eV": 13}, "plasmonic_quality_−ε1/ε2_at_633_nm": 0.61, "colour_CIELAB": {"L*": 76, "a*": 3, "b*": 13, "C*": 14}, "sunlight_absorbed_by_an_opaque_piece_percent": 38, "daylight_through_a_10_nm_film_percent": 45, "width_of_hyperbolic_range_eV": 0.0, "absorption_of_a_small_sphere_in_water_um2_per_um3": {"400 to 700 nm": 30, "700 to 1350 nm": 7.2}, "mean_interband_ε2_from_800_to_2500_nm": 9.8}, "structure": {"cell": {"a": 4.909, "b": 6.941, "c": 14.76}, "sites": [["Y", "4g", 0, 0.2494, 0], ["Y", "8l", 0, 0.2506, 0.334], ["Rh", "2b", 0, 0.5, 0.5], ["Pt", "2c", 0.5, 0.5, 0], ["Pt", "4i", 0, 0, 0.1619], ["Pt", "4j", 0.5, 0, 0.3308]], "relaxed_in": "r²SCAN", "starting_structure": "a calculated one from the Alexandria database"}, "ground_state": {"method": "r²SCAN", "program": "dft", "energy_above_hull_meV_per_atom": 62, "magnetic_order": "none"}, "notes_on_the_results": {"notes": ["The free electrons' plasma energy is 5.91 eV (5.6 along a, 6.4 along b and 5.7 along c). The plasmon is given for light polarised along b, where the crystal conducts best. That polarisation's ε₁ first rises through zero at 2.93 eV, but with an ε₂ of 5.8 that is too damped to count as a plasmon. The lowest zero that is sharp, or has little loss, is the plasmon at 10.93 eV.", "Up to 8 eV, the mean ε₂ of the transitions between bands has local peaks of 13 at 1.5 eV and 13 at 5.1 eV. For light polarised along b, the ε₂ of the transitions between bands is already over 1 at 0.3 eV, the lowest energy that is looked at, so no onset is given. A clear window, in which it stays under 1 just above the plasmon, is looked for only where the plasmon lies under 5 eV.", "At 633 nm, depending on the polarisation, it reflects 60% along a, 56% along b and 59% along c, a contrast of 4 points.", "Between 0.5 and 5 eV, a small sphere of it in water absorbs with its most prominent peak at 2.88 eV, where its cross-section for each volume is 39 μm² per μm³ and ε is −0.11 + 5.7i for the polarisation that absorbs most. The sphere's plasmon needs ε₁ near −3.5 and a small ε₂.", "From 2.84 eV to 2.92 eV, ε₁ is negative for one polarisation and positive for another. But to count as hyperbolic it has to be larger in size than ε₂ in both, and no such range is 0.05 eV wide. Within that stretch it comes nearest at 2.89 eV, where ε is −0.04 + 5.6i along a, −0.20 + 6.1i along b and 0.23 + 6.0i along c."]}, "run_times": {"this_property": ["r²SCAN single point with independent-particle optics (12 atoms, 243 k-points, 222 bands, k·p interpolation between the k-points): 3.6 min on 4 vCPUs (Intel Xeon)."]}}